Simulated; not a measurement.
{"formula": "SrRh4As2", "space_group": "P4_2/mnm", "property": "optical response and colour of a metal", "method": {"name": "r²SCAN", "program": "dft", "known_error": "In our tests on 21 metals, its reflectance near 633 nm missed the measured one by 4 percentage points in the median, but by 19 to 28 in copper, TiN and AuAl₂, and in an earlier test by 38 in VN."}, "notes": ["The spectrum is that of independent particles, without local fields or spin–orbit coupling. The free electrons' damping isn't calculated, but taken as 0.1 eV. The transitions between bands are smeared by 0.1 eV, and their lifetimes, which would smooth peaks and dips, are left out.", "A reflectance is a flat surface's at normal incidence, and the colour is that of its mirror reflection in daylight. They and ε are means over polarisations. The film is free-standing and has that mean ε, and the sunlight is AM1.5G. The sphere is far smaller than the wavelength, and a value for a range is a mean over photon energy.", "The lowest plasmon is taken as the first energy at which ε₁ rises through zero with an ε₂ under 2, or under 5 if that zero is sharp. The strongest peak of energy loss can lie far higher. Over 8 eV ε₁ often grazes zero, so the plasmon can be many eV wide, and another zero could have counted. Its energy hasn't been tested against measurement."], "structure": {"cell": {"a": 7.83, "c": 3.824}, "sites": [["Sr", "2a", 0, 0, 0], ["Rh", "8i", 0.1615, 0.5767, 0], ["As", "4f", 0.2711, 0.2711, 0]], "relaxed_in": "r²SCAN", "starting_structure": "a calculated one from the Alexandria database"}, "values": {"unscreened_plasma_energy_of_free_electrons_eV": 3.86, "least_unscreened_plasma_energy_over_polarisations_eV": 2.78, "polarisation_of_plasmon_and_onset": "along c", "lowest_plasmon_eV": 15.7, "interband_onset_eV": null, "reflectance_percent": {"450 nm": 57, "550 nm": 64, "633 nm": 65, "650 nm": 65}, "permittivity_at_633_nm": {"ε1": -8.3, "ε2": 28}, "interband_ε2": {"0.5 eV": 41, "0.75 eV": 36, "1 eV": 34, "1.25 eV": 38, "1.5 eV": 33, "2 eV": 27, "3 eV": 10, "5 eV": 5.9}, "plasmonic_quality_−ε1/ε2_at_633_nm": 0.29, "colour_CIELAB": {"L*": 84, "a*": -2, "b*": 6, "C*": 7}, "sunlight_absorbed_by_an_opaque_piece_percent": 38, "daylight_through_a_10_nm_film_percent": 20, "width_of_hyperbolic_range_eV": 0.0, "absorption_of_a_small_sphere_in_water_um2_per_um3": {"400 to 700 nm": 18, "700 to 1350 nm": 3.9}, "mean_interband_ε2_from_800_to_2500_nm": 36}, "ground_state": {"method": "r²SCAN", "program": "dft", "energy_above_hull_meV_per_atom": 18, "magnetic_order": "none"}, "notes_on_the_results": {"notes": ["The free electrons' plasma energy is 3.86 eV (2.8 across c and 5.4 along c). The plasmon is given for light polarised along c, where the crystal conducts best. That polarisation's ε₁ first rises through zero at 4.38 eV, but with an ε₂ of 6.0 that is too damped to count as a plasmon. The lowest zero that is sharp, or has little loss, is the plasmon at 15.70 eV.", "For light polarised along c, the ε₂ of the transitions between bands is already over 1 at 0.3 eV, the lowest energy that is looked at, so no onset is given. A clear window, in which it stays under 1 just above the plasmon, is looked for only where the plasmon lies under 5 eV.", "The absorption of a small sphere of it in water has no strong, clear peak between 0.5 and 5 eV, but rises to 59 μm² per μm³ by 5 eV. The sphere's plasmon needs ε₁ near −3.5 and a small ε₂.", "From 0.54 eV to 1.76 eV, ε₁ is negative for one polarisation and positive for another, and that is the widest of several such stretches. But to count as hyperbolic it has to be larger in size than ε₂ in both, and no such range is 0.05 eV wide. Within that stretch it comes nearest at 0.73 eV, where ε is 14 + 41i across c and −37 + 39i along c."]}, "run_times": {"this_property": ["r²SCAN single point with independent-particle optics (14 atoms, 252 k-points, 63-point k-mesh for the optics, 232 bands, k·p interpolation between the k-points): 2.3 min on 4 vCPUs (AMD EPYC)."]}}